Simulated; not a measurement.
{"formula": "K2HgPdBr6", "space_group": "P2_1/c", "property": "Bader charges", "method": {"name": "r²SCAN+rVV10, with Bader's analysis of the density", "program": "our DFT code", "known_error": "In our tests on over 100 crystals, our DFT code's and VASP's mean charges of an element differed by 0.01 e in the median, and by about 0.3 e at most, in perchlorates, where our DFT code's match a calculation with all the electrons."}, "notes": ["Sites are numbered by element in the order of the structure's list, and are given only where an element's atoms differ by 0.05 e or more.", "A Bader charge is not an oxidation state: in a salt it's usually smaller, and in an alloy it also counts how the atoms share the space.", "Our own script averages the atoms' charges, and gives any maximum of the density on a bond between two like atoms of a non-metal or metalloid to those atoms.", "The values leave out spin–orbit coupling.", "The remaining notes are on the crystal's structure and ground state.", "In our tests on compounds of Rh, Ir, Pd, Pt or Au with oxygen or a halogen, the gap in r²SCAN+rVV10 was typically 30 to 50% narrower than HSE06's, which may itself be too wide."], "values": {"mean_charges_e": {"K": 0.86, "Hg": 0.66, "Pd": 0.51, "Br": -0.48}, "charges_of_unlike_sites_e": {"Br1": -0.45, "Br2": -0.51, "Br3": -0.49}, "mean_basin_volumes_Å3": {"K": 22.8, "Hg": 23.2, "Pd": 17.5, "Br": 37.2}}, "structure": {"cell": {"a": 7.827, "b": 7.541, "c": 12.807, "beta": 125.06}, "sites": [["K", "4e", 0.2282, 0.0526, 0.7431], ["Hg", "2a", 0, 0, 0], ["Pd", "2d", 0.5, 0, 0.5], ["Br", "4e", 0.15, 0.2613, 0.9587], ["Br", "4e", 0.2638, 0.7563, 0.9427], ["Br", "4e", 0.3789, 0.0336, 0.2762]], "relaxed_in": "r²SCAN+rVV10", "starting_structure": "a calculated one from the Alexandria database"}, "ground_state": {"method": "r²SCAN+rVV10", "program": "our DFT code", "energy_above_hull_meV_per_atom": 18, "magnetic_order": "none"}, "run_times": {"this_property": ["Our DFT code, r²SCAN+rVV10 single point with Bader charges (20 atoms, 72 k-points): 22 s on 16 vCPUs (Intel Xeon)."]}}